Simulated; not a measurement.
{"material": "amorphous La₂O₃", "defect": "interstitial Cu", "method": "These results are calculated by density functional theory, in the hybrid HSE06 unless a key names another functional. The film is modelled by 6 periodic cells, with no surface, which were chosen from 9 for a low energy and a wide gap. First the learned potential PET-MAD-S 1.6 quenched them from the melt at about 400 K/ps, with springs to keep hot anions from pairing. r²SCAN then aged each by keeping whichever of over 100 local disturbances lowered it, and r²SCAN+rVV10 relaxed it to zero stress. Plain r²SCAN then relaxed its atoms once more. Each site is a random hollow of a cell. The film only relaxes about the defect, and isn't melted or annealed with it, so an impurity that was there during growth may be bonded otherwise. The search can move the defect by a bond or more, and to another place at each charge. Our plane-wave PAW DFT code relaxed each charge at fixed volume and spin, first in r²SCAN (500 eV) from distorted starts and from the neighbouring charges' structures, and then in HSE06 (450 eV) from the best of those, at Γ. Spin–orbit coupling and zero-point motion are left out. Charged cells have Kumagai and Oba's correction, and vertical levels that of Gake et al., both in our own code, with the film's dielectric constants from perturbation theory in r²SCAN, at Γ in one to three of its cells.", "known_error": "In our tests, mostly on vacancies, H and main-group guests in oxides and nitrides, a site's thermodynamic level in HSE06 moved by 0.05 eV in VASP at the same structures (root mean square), by 0.2 in a cell four times as large, and by 0.2 with 60% more starts, which moved a mean of six sites by 0.1. Most hardly moved, and a few by 1 eV or more. Those starts moved HSE06's vertical levels by 0.4 eV, and formation energies in both HSE06 and r²SCAN by 0.2, apart from two sites in Si₃N₄. Where we compared them, HSE06's gaps of such cells lay from about 1.5 eV under measured ones (SiO₂ and AlN) to about 1 over (Nb₂O₅), so whether a level near an edge is in a real film's gap isn't settled.", "check_against_measurements": "In HSE06, eleven vertical levels in amorphous oxides were 0.9 eV from measured absorption, photoemission and detrapping energies (root mean square), which misses our bar of 0.6, though an absorption also has the attraction that these leave out. The error in a change was 1.2 eV, against 2.1 for predicting none. HSE06's thermodynamic levels in two silicate glasses failed against redox potentials in melts: under 80% of pairs were in order, and changes were worse than predicting none. A melt compensates each charge and these cells don't, and the errors follow the defect's charge, by about 1 eV for each unit.", "definitions": "A level is the Fermi level at which two relaxed charges are equal in energy, whatever barrier lies between them. A vertical level keeps the atoms of its first charge, and has no attraction between electron and hole. Each method's edges are its own highest filled and lowest empty levels of the same cell with nothing added. They can be tail states, and they and the film's own traps can lie on the miscoordinated atoms that a fast quench leaves. U is the level at which a charge gains an electron less that at which it loses one. It is given only at sites where every carrier is on or beside the defect, and the spin on the Cu changes in both steps with no bond between anions made or broken, so its mean needn't be the difference of the mean levels. A carrier counts as spread if under about half of it lies in a sphere of 15 atoms' volume. So small a cell can't hold a shallow, hydrogen-like state. A state with no unpaired electron is spin-restricted. Each method has its own state of each charge, which is the lowest that it found, except that one with a spread carrier has to be 0.7 eV lower to count, and one with a carrier trapped elsewhere 0.5 eV. Charges that weren't tried can be lower, as the film itself can trap further carriers. A bond is any contact within 0.45 Å of the covalent radii's sum that no third atom bridges at over 80°. Formation energies have the Fermi level at the method's own valence edge, and exchange atoms with fcc Cu. They leave out what the glass itself gained, where undoing the defect shows a gain. If the Cu held all the change, its formal valence would be the charge. An atom's spin or share is that in its Voronoi cell.", "charges_tried": ["+3", "+2", "+1", "0", "−1"], "site": "3 of 6", "place_angstrom": [3.69, 2.17, 11.09], "the_host_cells_atoms_by_number_of_bonds_in_r2scan": {"La": {"5": 4, "6": 26, "7": 11, "8": 1}, "O": {"3": 3, "4": 49, "5": 10, "6": 1}}, "structure_before_relaxing_made_from_the_r2scan_host": {"lattice_angstrom": [[12.016, 0.162, -0.108], [0.164, 12.496, -0.089], [-0.107, -0.09, 12.37]], "positions_angstrom": {"La1": [8.09, 1.04, 2.44], "La2": [10.42, 8.41, 5.29], "La3": [-0.1, 2.39, 2.33], "La4": [3.98, 11.62, 10.92], "La5": [6.99, 3.82, 8.95], "La6": [6.84, 1.63, 11.67], "La7": [10.46, 0.33, 5.22], "La8": [6.87, 6.96, 11.58], "La9": [8.24, 8.17, 2.29], "La10": [6.95, 2.65, 5.37], "La11": [9.88, 7.03, 9.17], "La12": [1.73, 8.96, 7.64], "La13": [0.61, 5.46, 6.5], "La14": [4.09, 5.59, 7.23], "La15": [5.44, 10.59, 2.0], "La16": [4.31, 4.54, 11.42], "La17": [10.5, 10.83, 1.85], "La18": [5.06, 8.24, 4.88], "La19": [2.74, 5.06, 3.24], "La20": [1.53, 2.1, 5.25], "La21": [10.28, 0.56, 11.14], "La22": [1.36, 2.12, 11.33], "La23": [0.82, 9.83, 11.17], "La24": [10.09, 4.97, 3.71], "La25": [1.81, 8.53, 3.94], "La26": [10.39, 3.1, 8.25], "La27": [7.29, 0.26, 8.06], "La28": [10.23, 10.38, 8.37], "La29": [7.69, 10.49, 11.68], "La30": [0.91, -0.04, 8.38], "La31": [6.61, 9.13, 8.41], "La32": [4.17, 1.62, 1.96], "La33": [3.94, 2.12, 8.11], "La34": [3.46, 7.8, 0.71], "La35": [1.84, 11.6, 1.88], "La36": [6.62, 4.45, 1.97], "La37": [7.77, 6.21, 6.21], "La38": [7.89, 10.69, 4.97], "La39": [4.38, 11.75, 5.57], "La40": [9.56, 4.2, 12.11], "La41": [11.58, 7.22, 1.03], "La42": [1.01, 6.06, 10.17], "O43": [9.82, 9.05, 0.65], "O44": [1.26, 7.61, 11.94], "O45": [11.86, 8.51, 9.18], "O46": [8.92, 2.59, 10.29], "O47": [5.72, 7.41, 7.06], "O48": [6.34, 10.86, 6.94], "O49": [0.58, 9.56, 2.28], "O50": [10.22, 6.06, 5.81], "O51": [6.15, 2.35, 3.12], "O52": [3.91, 8.79, 2.81], "O53": [0.32, 0.38, 3.64], "O54": [2.62, 3.73, 6.58], "O55": [11.26, 2.4, 12.38], "O56": [11.62, 11.53, 9.78], "O57": [3.37, 6.47, 4.98], "O58": [8.02, 0.51, 4.67], "O59": [4.53, 4.22, 9.1], "O60": [2.13, 6.62, 8.14], "O61": [2.72, 0.95, 9.76], "O62": [5.93, 1.59, 9.54], "O63": [8.09, 8.43, 10.17], "O64": [5.25, 2.86, 0.33], "O65": [6.81, 4.64, 11.18], "O66": [5.87, 10.48, 10.16], "O67": [5.72, 10.38, 4.26], "O68": [11.59, 5.16, 8.44], "O69": [8.32, 2.35, 7.31], "O70": [7.88, 10.73, 2.4], "O71": [11.08, 4.86, 1.6], "O72": [0.34, 4.13, 4.52], "O73": [11.8, 1.82, 9.55], "O74": [8.12, 6.11, 1.14], "O75": [1.67, 6.81, 2.33], "O76": [3.26, 9.58, 5.79], "O77": [7.74, 4.77, 4.2], "O78": [6.17, 4.46, 6.73], "O79": [0.59, 7.74, 5.82], "O80": [8.89, 12.37, 12.69], "O81": [10.71, 6.13, 11.22], "O82": [5.46, 1.21, 6.56], "O83": [3.86, 12.18, 3.16], "O84": [8.54, 5.4, 8.36], "O85": [1.99, 4.29, 11.29], "O86": [2.57, 0.61, 6.73], "O87": [9.27, 11.73, 6.82], "O88": [14.35, 10.63, 9.37], "O89": [2.57, 0.74, 0.43], "O90": [5.75, -0.14, 0.42], "O91": [3.02, 10.16, 12.54], "O92": [4.43, 5.47, 1.65], "O93": [7.6, 8.12, 4.58], "O94": [12.02, 11.83, 0.25], "O95": [8.65, 11.66, 9.81], "O96": [4.6, 6.82, 11.29], "O97": [10.21, 10.54, 4.2], "O98": [9.96, 2.22, 3.42], "O99": [6.44, 8.77, 0.72], "O100": [10.35, 7.37, 3.17], "O101": [0.09, 10.6, 7.09], "O102": [2.34, 2.74, 2.95], "O103": [8.15, 2.97, 0.99], "O104": [11.69, 1.76, 6.62], "O105": [8.92, 8.48, 7.31], "Cu106": [3.69, 2.17, 11.09]}}, "gap_in_hse06_ev": 4.67, "gap_in_r2scan_ev": 3.67, "levels": [{"charges": "+3/+2", "above_valence_edge_in_hse06_ev": 0.69, "below_conduction_edge_in_hse06_ev": 3.98, "above_valence_edge_in_r2scan_ev": 0.38}, {"charges": "+2/+1", "above_valence_edge_in_hse06_ev": 1.38, "below_conduction_edge_in_hse06_ev": 3.29, "above_valence_edge_in_r2scan_ev": 0.81}, {"charges": "+1/0", "above_valence_edge_in_hse06_ev": 3.96, "below_conduction_edge_in_hse06_ev": 0.7, "above_valence_edge_in_r2scan_ev": 3.17, "notes_on_hse06": ["Here a carrier lies mainly on the film's atoms beyond the defect's first neighbours at charge 0, in a trap that the film has anyway or that the defect made."]}, {"charges": "0/−1", "above_valence_edge_in_hse06_ev": 4.33, "below_conduction_edge_in_hse06_ev": 0.34, "above_valence_edge_in_r2scan_ev": 3.39, "notes_on_hse06": ["Here a carrier lies mainly on the film's atoms beyond the defect's first neighbours at charge 0, in a trap that the film has anyway or that the defect made."]}], "vertical_levels": [{"from_charge": "+3", "to_charge": "+2", "above_valence_edge_in_hse06_ev": 1.94, "below_conduction_edge_in_hse06_ev": 2.73}, {"from_charge": "+2", "to_charge": "+1", "above_valence_edge_in_hse06_ev": 3.45, "below_conduction_edge_in_hse06_ev": 1.22}, {"from_charge": "+1", "to_charge": "+2", "above_valence_edge_in_hse06_ev": -0.06, "below_conduction_edge_in_hse06_ev": 4.72, "notes_on_hse06": ["Here it lies within the valence band."]}, {"from_charge": "−1", "to_charge": "0", "above_valence_edge_in_hse06_ev": 2.71, "below_conduction_edge_in_hse06_ev": 1.96}], "u_by_charge_in_hse06_ev": {"+2": 0.69}, "states_in_hse06": [{"charge": "+3", "unpaired_electrons": 0, "carriers": "on or beside the defect", "lowest_of_the_charges_tried_at_fermi_levels": "below 0.69 eV", "formation_energy_in_r2scan_ev": -1.65, "correction_included_in_hse06_ev": 0.89, "bonds_of_the_added_Cu": "O at 1.81, O at 1.82, O at 1.84, O at 1.89, La at 2.94 Å", "other_minima": [{"uncorrected_energy_over_this_in_hse06_ev": 0.12, "unpaired_electrons": 2, "carriers": "some trapped elsewhere in the film"}], "unpaired_electrons_tried_in_either_method": [0, 2], "starts": {"HSE06": 4, "r²SCAN": 20}, "largest_force_ev_per_angstrom": 0.028, "relaxed_positions_of_atoms_that_moved_over_0.15_angstrom": {"La1": [8.23, 1.07, 2.53], "La4": [4.25, 11.02, 10.7], "La6": [7.13, 1.33, 11.63], "La7": [10.59, 0.01, 5.43], "La8": [6.78, 7.14, 11.55], "La17": [10.66, 10.9, 1.92], "La19": [2.6, 4.98, 3.33], "La22": [1.2, 2.39, 11.24], "La29": [7.89, 10.35, 11.76], "La31": [6.79, 9.02, 8.28], "La32": [4.19, 1.93, 2.04], "La33": [3.91, 2.21, 7.92], "La34": [3.25, 7.97, 0.77], "La35": [1.92, 11.74, 1.9], "La36": [6.75, 4.46, 2.12], "O43": [9.91, 9.15, 0.73], "O44": [1.14, 7.72, 11.93], "O48": [6.22, 10.88, 7.04], "O49": [0.83, 9.78, 2.35], "O53": [0.14, 0.27, 3.56], "O58": [8.24, 0.54, 4.76], "O62": [5.51, 1.38, 9.78], "O63": [8.35, 8.43, 10.14], "O64": [5.24, 2.41, -0.11], "O65": [6.76, 4.86, 11.1], "O66": [5.81, 9.55, 10.26], "O70": [7.87, 10.91, 2.49], "O80": [9.06, 12.35, 12.78], "O83": [3.93, 12.32, 3.05], "O85": [2.05, 4.43, 11.24], "O87": [9.13, 11.57, 6.91], "O89": [2.99, 1.22, 0.01], "O90": [5.97, -0.58, -0.01], "O92": [4.4, 4.44, 1.9], "O94": [12.18, 11.97, 0.23], "O95": [8.5, 11.77, 9.9], "O96": [4.53, 6.74, 11.76], "O98": [9.92, 2.5, 3.33], "O99": [6.63, 8.88, 0.81], "O101": [-0.02, 10.78, 7.07], "O102": [2.15, 2.59, 2.93], "Cu106": [4.11, 1.45, 11.05]}}, {"charge": "+2", "unpaired_electrons": 1, "carriers": "on or beside the defect", "lowest_of_the_charges_tried_at_fermi_levels": "above 0.69 eV and below 1.38 eV", "formation_energy_in_r2scan_ev": -1.28, "correction_included_in_hse06_ev": 0.48, "bonds_of_the_added_Cu": "O at 1.89, O at 1.91, O at 2.03, O at 2.09, La at 2.88 Å", "atoms_with_most_spin": [{"atom": "Cu106", "spin": 0.62}, {"atom": "O89", "spin": 0.12, "from_the_added_atom_angstrom": 2.0, "bonds": "Cu at 2.03, La at 2.39, La at 2.44, La at 2.63 Å"}], "other_minima": [{"uncorrected_energy_over_this_in_hse06_ev": 0.12, "unpaired_electrons": 1}], "unpaired_electrons_tried_in_either_method": [1], "starts": {"HSE06": 4, "r²SCAN": 11}, "largest_force_ev_per_angstrom": 0.014, "relaxed_positions_of_atoms_that_moved_over_0.15_angstrom": {"La1": [8.27, 1.08, 2.52], "La4": [4.23, 11.06, 10.69], "La6": [7.07, 1.37, 11.66], "La7": [10.6, 0.01, 5.41], "La8": [6.8, 7.11, 11.58], "La17": [10.71, 10.92, 1.91], "La19": [2.59, 5.01, 3.35], "La22": [1.24, 2.27, 11.3], "La29": [7.88, 10.37, 11.75], "La31": [6.79, 9.02, 8.29], "La32": [4.17, 1.94, 2.08], "La34": [3.26, 7.97, 0.76], "La35": [1.96, 11.78, 1.76], "La36": [6.74, 4.44, 2.11], "O49": [0.86, 9.77, 2.28], "O51": [6.3, 2.25, 3.12], "O53": [0.0, 0.19, 3.39], "O58": [8.26, 0.54, 4.76], "O62": [5.64, 1.37, 9.73], "O63": [8.32, 8.38, 10.16], "O64": [5.24, 2.49, 0.0], "O65": [6.79, 4.83, 11.12], "O66": [5.82, 9.61, 10.25], "O70": [7.85, 10.93, 2.49], "O80": [9.04, 12.35, 12.76], "O83": [3.91, 12.3, 3.07], "O87": [9.15, 11.58, 6.87], "O89": [2.87, 1.05, 0.22], "O90": [5.95, -0.55, -0.01], "O92": [4.38, 4.47, 1.97], "O94": [12.16, 11.9, 0.14], "O96": [4.55, 6.72, 11.77], "O98": [9.94, 2.54, 3.39], "O99": [6.63, 8.88, 0.81], "O101": [-0.01, 10.76, 7.04], "O102": [2.15, 2.61, 3.04], "Cu106": [4.1, 1.43, 11.13]}}, {"charge": "+1", "unpaired_electrons": 0, "carriers": "on or beside the defect", "lowest_of_the_charges_tried_at_fermi_levels": "above 1.38 eV and below 3.96 eV", "formation_energy_in_r2scan_ev": -0.46, "correction_included_in_hse06_ev": 0.19, "bonds_of_the_added_Cu": "O at 1.83, O at 1.84, O at 2.40, La at 2.95 Å", "unpaired_electrons_tried_in_either_method": [0, 2], "starts": {"HSE06": 2, "r²SCAN": 15}, "largest_force_ev_per_angstrom": 0.023, "relaxed_positions_of_atoms_that_moved_over_0.15_angstrom": {"La1": [8.33, 1.18, 2.46], "La3": [0.08, 2.44, 2.28], "La4": [4.18, 11.11, 10.66], "La6": [6.99, 1.4, 11.61], "La7": [10.64, 0.02, 5.38], "La19": [2.7, 5.09, 3.4], "La20": [1.42, 2.16, 5.38], "La22": [1.26, 2.25, 11.33], "La29": [7.78, 10.36, 11.67], "La31": [6.81, 9.04, 8.25], "La32": [4.09, 1.92, 2.1], "La34": [3.29, 7.97, 0.74], "O49": [0.67, 9.68, 2.35], "O51": [6.29, 2.27, 3.08], "O58": [8.27, 0.56, 4.69], "O63": [8.25, 8.34, 10.14], "O64": [5.1, 2.45, 0.0], "O65": [6.72, 4.77, 11.14], "O66": [5.83, 9.75, 10.16], "O83": [3.92, 12.28, 2.99], "O87": [9.2, 11.54, 6.8], "O89": [1.99, 1.35, 0.97], "O90": [5.88, -0.55, -0.05], "O92": [4.39, 4.62, 1.87], "O96": [4.5, 6.76, 11.65], "O98": [10.05, 2.49, 3.22], "O101": [0.02, 10.77, 7.04], "O102": [2.43, 2.79, 3.37], "Cu106": [4.08, 1.55, 11.01]}}, {"charge": "0", "unpaired_electrons": 1, "carriers": "some trapped elsewhere in the film", "lowest_of_the_charges_tried_at_fermi_levels": "above 3.96 eV and below 4.33 eV", "formation_energy_in_r2scan_ev": 2.71, "bonds_of_the_added_Cu": "O at 1.82, O at 1.84, O at 2.33, La at 2.93 Å", "atoms_with_most_spin": [{"atom": "La18", "spin": 0.21, "from_the_added_atom_angstrom": 8.4, "bonds": "O at 2.32, O at 2.44, O at 2.46, O at 2.47, O at 2.52, O at 2.66 Å"}, {"atom": "La36", "spin": 0.16, "from_the_added_atom_angstrom": 5.2, "bonds": "O at 2.35, O at 2.38, O at 2.40, O at 2.42, O at 2.44 Å"}], "other_minima": [{"uncorrected_energy_over_this_in_hse06_ev": 0.64, "unpaired_electrons": 1, "carriers": "on or beside the defect"}], "unpaired_electrons_tried_in_either_method": [1], "starts": {"HSE06": 4, "r²SCAN": 14}, "largest_force_ev_per_angstrom": 0.027, "relaxed_positions_of_atoms_that_moved_over_0.15_angstrom": {"La1": [8.35, 1.22, 2.46], "La3": [0.12, 2.43, 2.26], "La4": [4.18, 11.11, 10.65], "La6": [7.0, 1.41, 11.62], "La7": [10.64, 0.04, 5.37], "La19": [2.78, 5.1, 3.4], "La20": [1.43, 2.16, 5.36], "La29": [7.77, 10.35, 11.66], "La31": [6.81, 9.02, 8.21], "La32": [4.1, 1.92, 2.07], "La33": [3.98, 2.15, 7.97], "La34": [3.3, 7.97, 0.77], "La36": [6.69, 4.5, 2.15], "La38": [7.87, 10.79, 4.85], "O52": [3.83, 8.94, 2.8], "O57": [3.29, 6.59, 5.09], "O58": [8.29, 0.59, 4.68], "O63": [8.21, 8.3, 10.14], "O64": [5.1, 2.4, -0.05], "O65": [6.71, 4.75, 11.13], "O66": [5.83, 9.79, 10.11], "O72": [0.41, 4.25, 4.59], "O77": [7.86, 4.64, 4.26], "O83": [3.93, 12.28, 3.01], "O87": [9.21, 11.56, 6.8], "O89": [1.99, 1.31, 0.97], "O90": [5.89, -0.56, -0.05], "O92": [4.36, 4.47, 1.79], "O93": [7.73, 8.22, 4.67], "O96": [4.5, 6.75, 11.65], "O98": [10.11, 2.46, 3.21], "O101": [0.03, 10.79, 7.04], "O102": [2.43, 2.81, 3.35], "O105": [9.03, 8.39, 7.37], "Cu106": [4.1, 1.54, 10.93]}}, {"charge": "−1", "unpaired_electrons": 0, "carriers": "on or beside the defect", "lowest_of_the_charges_tried_at_fermi_levels": "above 4.33 eV", "formation_energy_in_r2scan_ev": 6.1, "correction_included_in_hse06_ev": -0.06, "bonds_of_the_added_Cu": "O at 2.15, O at 2.16, La at 2.80, La at 2.81, La at 2.92, La at 2.96 Å", "unpaired_electrons_tried_in_either_method": [0], "starts": {"HSE06": 1, "r²SCAN": 17}, "largest_force_ev_per_angstrom": 0.037, "relaxed_positions_of_atoms_that_moved_over_0.15_angstrom": {"La1": [8.2, 1.17, 2.46], "La3": [0.08, 2.41, 2.22], "La4": [4.05, 11.32, 10.75], "La19": [2.8, 5.17, 3.34], "La31": [6.76, 9.08, 8.31], "La32": [4.09, 1.73, 1.87], "O49": [0.55, 9.65, 2.44], "O61": [2.64, 0.82, 9.58], "O64": [5.5, 3.14, 0.65], "O66": [5.9, 10.27, 10.08], "O77": [7.83, 4.68, 4.29], "O89": [1.84, 1.25, 1.02], "O90": [5.86, -0.36, 0.24], "O92": [4.42, 5.61, 1.74], "O102": [2.58, 2.89, 3.19], "O103": [8.22, 3.07, 1.08], "Cu106": [4.18, 1.61, 10.86]}}]}